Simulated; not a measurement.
{"formula": "AgIn2SbTe2", "space_group": "Cmc2_1", "property": "self-trapping of a carrier as a small polaron", "of": {"carrier": "electron"}, "method": {"name": "r²SCAN+rVV10 supercell at one k-point, searched from several distortions in PBEsol, with the carrier's self-interaction avoided by taking its energy from an orbital of the distorted, neutral cell and its forces from a run with a twentieth of it", "program": "VASP 6.6.1, with our DFT code for the permittivities", "known_error": "In 34 cases in oxides and halides, of which only three were free holes, it agreed with measurement on whether a carrier traps itself."}, "notes": ["A starting distortion around a single atom was calculated for In, and for no other element.", "The values leave out spin–orbit coupling.", "The remaining notes are on the crystal's structure and ground state.", "r²SCAN+rVV10 puts Cu's and Ag's filled d levels too high, so such a compound's gap is typically 0.6 to 1.1 eV too narrow, and can close."], "values": {"trapping_energy_eV": 0.0}, "structure": {"cell": {"a": 13.727, "b": 7.895, "c": 7.571}, "sites": [["Ag", "4a", 0, 0.1789, 0], ["In", "8b", 0.154, 0.3202, 0.4859], ["Sb", "4a", 0, 0.1376, 0.3532], ["Te", "8b", 0.168, 0.3369, 0.8666]], "relaxed_in": "r²SCAN+rVV10", "starting_structure": "a calculated one from the Alexandria database"}, "ground_state": {"method": "r²SCAN+rVV10", "program": "our DFT code", "energy_above_hull_meV_per_atom": 85, "magnetic_order": "none"}, "notes_on_the_results": {"notes": ["The supercell has 48 atoms, and its images lie 10.9 Å apart. In that cell, at one mean-value k-point, away from Γ, VASP relaxed two starting distortions with PBEsol, in which none bound the electron, and then the likeliest of them with r²SCAN+rVV10. In r²SCAN+rVV10, at that k-point, the undistorted cell's lowest empty orbital is 50% on In, 28% on Te, 15% on Sb and 7% on Ag, counting only what lies within spheres about the atoms, which would miss much of it if it is s-like.", "No self-trapped electron was found. From the likeliest starting structure it spread too far to count as localised in both functionals, even when the forces that it exerts on the atoms were artificially increased. So the trapping energy is given as 0. A large polaron, wider than the cell, isn't ruled out."]}, "run_times": {"this_property": ["Our DFT code, r²SCAN single point, 2 runs (12 atoms): 17 s (3×3×3 k-mesh) and 32 s (96 k-points) on 4 vCPUs (AMD EPYC).", "Our DFT code, r²SCAN single point with band energies (12 atoms, 72 k-points, bands at 76 k-points): 24 s on 16 vCPUs (AMD EPYC).", "Our DFT code, r²SCAN single point with band energies, 5 runs (12 atoms, 72 k-points): from 34 s (bands at 7 k-points) to 37 s (bands at 10 k-points) on 4 vCPUs (AMD EPYC), summing to 2.9 min.", "Our DFT code, r²SCAN DFPT permittivity and Born charges with their ground state (12 atoms, 3×3×3 k-mesh): 3.1 min on 16 vCPUs (AMD EPYC).", "Our DFT code, r²SCAN DFPT Γ-point phonons with their ground state (12 atoms, 3×3×3 k-mesh): 54 min on 16 vCPUs (Intel Xeon)."]}}